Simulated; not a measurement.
{"formula": "CaTi4(PO4)6", "space_group": "R-3", "property": "electronic permittivity and Born charges", "method": {"name": "HSE06 perturbation theory, with the ions held, on the structure from r²SCAN", "program": "dft", "known_error": "In our tests of HSE06 on 19 crystals without moments, the electronic permittivity was typically 2% from the measured one, and at worst 35% too low."}, "notes": ["The indices and the reflectance, at normal incidence, hold well below the gap and above the vibrations, and the polarisability is by Clausius and Mossotti's relation. A single permittivity is a mean over directions, and the single index and the reflectance follow from the mean electronic permittivity. The principal indices are listed lowest first, and the birefringence is their spread.", "Tensors have x along a and y in the plane of a and b, and a Born tensor is that of the atom at its site's listed position, with a row for each direction of the field. An element's sites are numbered in the structure's order.", "The structure's stability wasn't tested in HSE06.", "The remaining notes are on the crystal's structure and ground state.", "In a wide-gap oxide of Ti, V, Nb, Ta, Mo or W, the gap in r²SCAN is typically 0 to 15% below the measured edge of absorption, by our tests."], "values": {"electronic_permittivity": 3.26, "refractive_index": 1.81, "principal_refractive_indices": [1.803, 1.806, 1.806], "birefringence": 0.003, "reflectance_below_the_gap": 0.082, "electronic_polarisability_Å3_per_formula_unit": 46.1, "electronic_permittivity_tensor": [[3.26, 0, 0], [0, 3.26, 0], [0, 0, 3.25]], "born_charges_e": [{"site": "Ca", "mean": 2.6, "tensor": [[2.33, -0.1, 0], [0.1, 2.33, 0], [0, 0, 3.15]]}, {"site": "Ti1", "mean": 5.79, "tensor": [[5.63, -0.31, 0], [0.31, 5.63, 0], [0, 0, 6.12]]}, {"site": "Ti2", "mean": 5.79, "tensor": [[5.98, -0.62, 0], [0.62, 5.98, 0], [0, 0, 5.41]]}, {"site": "P", "mean": 4.61, "tensor": [[4.8, 0.15, 0.59], [-0.9, 4.72, -0.3], [0.88, 0.67, 4.33]]}, {"site": "O1", "mean": -2.23, "tensor": [[-1.52, 0.85, -0.93], [0.87, -2.56, 1.54], [-0.85, 1.29, -2.62]]}, {"site": "O2", "mean": -2.28, "tensor": [[-2.2, 1.17, -0.39], [1.2, -2.59, 0.68], [-0.61, 0.95, -2.06]]}, {"site": "O3", "mean": -2.09, "tensor": [[-1.55, 0.51, 0.6], [0.63, -2.33, -1.12], [0.61, -1.14, -2.4]]}, {"site": "O4", "mean": -2.3, "tensor": [[-1.49, 0.88, 0.37], [1.12, -3.79, -1.22], [0.65, -1.35, -1.63]]}]}, "structure": {"cell": {"a": 8.402, "c": 22.045}, "sites": [["Ca", "3a", 0, 0, 0], ["Ti", "6c", 0, 0, 0.1479], ["Ti", "6c", 0, 0, 0.3583], ["P", "18f", 0.0055, 0.2873, 0.7477], ["O", "18f", 0.0015, 0.812, 0.1929], ["O", "18f", -0.0089, 0.8171, 0.9135], ["O", "18f", 0.0666, 0.2134, 0.6949], ["O", "18f", 0.0672, 0.2165, 0.4047]], "relaxed_in": "r²SCAN", "starting_structure": "a calculated one from the Materials Project"}, "ground_state": {"method": "r²SCAN", "program": "dft", "energy_above_hull_meV_per_atom": 0, "magnetic_order": "none"}, "run_times": {"this_property": ["HSE06 single point (35 atoms, 9 k-points): 19 s on 16 vCPUs (AMD EPYC).", "HSE06 DFPT permittivity and Born charges with their ground state (35 atoms, 9 k-points): 6.3 min on 16 vCPUs (AMD EPYC).", "Together these used 1.8 vCPU-hours."]}}